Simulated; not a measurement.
{"material": "amorphous La₄₉Zr₃₀Al₂₁ oxide", "family": "amorphous high-κ oxides", "design": {"base": "La", "second": "Al", "second_percent": 21, "third": "Zr", "third_percent": 30, "fourth": null, "fourth_percent": 0, "nitrogen": 0}, "nominal_atomic_percent": {"Al": 7.92, "La": 18.49, "O": 62.26, "Zr": 11.32}, "method": "One cell of this glass, which learned potentials quenched from the melt and DFT then relaxed. One cell's values scatter about the glass's. Springs kept the hot anions from pairing. So fast a quench leaves more disorder than a real glass has, and the composition may really crystallise or unmix. VASP then calculated the cells in r²SCAN+rVV10 at one k-point, without spin. A cell counts as relaxed if no force is over 0.15 eV/Å. A learned potential proposes how the ions follow a strain or a field, and directions in which it slides are pinned. That can leave one cell's modulus a fifth too high. The moduli are Voigt's averages, an upper bound. Neighbours are counted within 1.32 times the cation's usual distance to its three nearest anions, and their means are over the cations. The mean bond length averages each kind of bond's median. The formation energy is from the elements' crystals and molecules, whose runs had their own cutoff and k-meshes, with no correction. The electrons' responses are plain r²SCAN's. The spectrum is of independent electrons on a finer mesh, with the empty bands raised by HSE06's shift. Tauc's line is fitted where α is 30,000 to 200,000 per cm, and no gap is given where it ends well below the cells' lowest transitions. The index is at 633 nm, from ε∞ in a finite field, with that spectrum's dispersion.", "check_against_measurements": {"summary": "Against measurements on dense films and bulk glasses of oxides and oxynitrides, this method's mean error, and its root-mean-square error in a change, were: density 1% low and 5% (45 cases); Young's modulus 18% low and 21% (29 cases); index 1% high and 3% (34 cases); dielectric constant κ 3% low and 37% (76 cases); Tauc gap 13% low and 23% (31 cases, and 1 with no value). Over amorphous materials of all sorts, they were 1% high and 2% for 50 bond lengths, and 1% high and 13% for 53 coordination numbers. No formation energy or thermal conductivity was compared.", "properties": {"density": {"bar": "met", "least_change_taken_as_resolved": "12%"}, "Young's modulus": {"bar": "missed, with an error in a change of 21% (23% among films), against a bar of 11% and 64% for predicting no change", "least_change_taken_as_resolved": "26%"}, "refractive index": {"bar": "missed, with an error in a change of 4.1% among films, against a bar of 3.5% and 19% for predicting no change", "least_change_taken_as_resolved": "7%"}, "dielectric constant κ": {"bar": "missed, with an error in a change of 37% (45% among films), against a bar of 15% and 90% for predicting no change", "least_change_taken_as_resolved": "57%"}, "Tauc gap": {"bar": "missed, with an error in a change of 23%, against a bar of 9% and 39% for predicting no change", "least_change_taken_as_resolved": "26%"}, "mean bond length": {"bar": "missed, with an error in a change of 2.7% among films, against a bar of 2% and 22% for predicting no change", "least_change_taken_as_resolved": "4%"}, "mean coordination number": {"bar": "missed, with an error in a change of 13% (15% among films), against a bar of 10% and 69% for predicting no change", "least_change_taken_as_resolved": "17%"}}}, "known_limit": "In the comparison with measurements, five of nine films with much La or Zr had a calculated κ of 1.6 to 1.8 times the measured one, though two of LaLuO₃ had a third too little. So a rise in κ that comes from adding either may not be real.", "atoms_in_the_cell": {"Al": 8, "La": 18, "O": 61, "Zr": 11}, "density_g_per_cm3": 5.641, "youngs_modulus_gpa": 113.961, "mean_coordination": 6.324, "mean_bond_length_angstrom": 2.281, "formation_energy_ev_per_atom": -3.639, "static_dielectric_constant": 22.695, "refractive_index": 2.049, "tauc_gap_ev": 5.305, "bulk_modulus_gpa": 103.639, "shear_modulus_gpa": 43.274, "electronic_dielectric_constant": 4.075, "hse06_gap_between_levels_at_gamma_ev": 5.149, "failures": [], "structure_from_the_learned_potential": {"cubic_cell_side_angstrom": 11.161, "positions_angstrom": {"Al": [[5.295, 9.859, 8.181], [4.526, 8.729, 2.742], [3.464, 0.961, 7.758], [9.22, 7.831, 1.648], [8.56, 2.298, 8.385], [4.232, 2.365, 4.986], [6.505, 7.183, 7.961], [7.528, 8.224, 4.021]], "La": [[10.235, 8.295, 6.224], [5.542, 5.745, 4.331], [9.448, 4.782, 4.456], [4.151, 8.416, 10.483], [9.451, 0.011, 3.894], [5.614, 10.528, 5.115], [1.166, 10.027, 8.783], [9.472, 1.4, 0.256], [0.886, 2.26, 3.058], [3.958, 5.025, 8.654], [1.116, 10.083, 1.22], [1.132, 7.016, 2.96], [11.039, 1.932, 6.59], [6.891, 5.484, 0.097], [6.842, 10.057, 0.863], [10.459, 4.98, 8.224], [1.559, 2.356, 10.172], [3.535, 4.618, 1.379]], "O": [[5.157, 1.912, 3.522], [7.342, 3.115, 0.33], [8.941, 3.502, 6.92], [8.97, 0.857, 7.365], [8.836, 3.92, 2.219], [0.639, 4.716, 3.669], [1.5, 6.94, 5.331], [10.703, 0.465, 2.083], [4.993, 4.034, 10.59], [5.029, 3.533, 6.038], [6.437, 10.816, 7.307], [2.693, 3.041, 4.522], [3.675, 5.874, 6.266], [10.125, 2.339, 4.423], [6.66, 5.821, 6.817], [4.149, 2.074, 8.948], [5.258, 8.095, 1.276], [8.766, 10.096, 10.507], [3.306, 5.717, 3.422], [10.558, 8.345, 0.615], [11.159, 3.036, 0.797], [8.078, 9.402, 5.213], [1.021, 5.716, 0.897], [10.995, 7.227, 9.049], [3.657, 10.418, 8.318], [0.142, 9.099, 3.844], [7.897, 0.993, 2.304], [0.892, 4.111, 6.6], [5.765, 6.462, 9.385], [9.904, 6.183, 6.341], [6.082, 9.787, 9.742], [2.763, 8.71, 2.829], [5.805, 4.597, 2.158], [5.161, 10.399, 2.748], [2.362, 0.263, 3.112], [8.025, 7.633, 0.331], [0.496, 0.347, 10.567], [5.211, 8.282, 7.373], [10.007, 9.617, 8.297], [2.711, 7.279, 8.491], [5.718, 8.201, 4.008], [1.719, 1.148, 8.027], [10.11, 2.671, 9.204], [6.934, 3.207, 8.485], [5.601, 1.118, 0.626], [9.933, 6.428, 2.419], [7.731, 1.143, 9.614], [3.377, 6.219, 10.843], [1.559, 4.716, 9.372], [1.81, 8.608, 10.626], [7.246, 3.709, 4.497], [4.012, 0.987, 6.071], [3.615, 9.351, 5.33], [8.333, 8.998, 2.615], [7.967, 8.067, 8.417], [3.353, 10.589, 0.539], [7.776, 6.534, 4.15], [2.796, 2.377, 1.198], [0.499, 0.319, 5.103], [9.387, 5.471, 10.589], [1.327, 9.198, 6.583]], "Zr": [[6.924, 3.894, 6.567], [1.792, 10.05, 4.589], [2.985, 7.796, 6.569], [5.904, 2.273, 10.165], [7.024, 2.859, 2.476], [3.979, 0.765, 1.844], [10.276, 4.834, 1.064], [1.431, 6.62, 10.267], [9.402, 8.168, 9.984], [8.127, 10.547, 8.524], [2.08, 4.893, 5.194]]}}, "structure_relaxed_by_dft": {"cubic_cell_side_angstrom": 11.139, "positions_angstrom": {"Al": [[5.279, 9.86, 8.134], [4.513, 8.675, 2.732], [3.44, 0.964, 7.743], [9.202, 7.821, 1.665], [8.533, 2.311, 8.38], [4.227, 2.366, 4.978], [6.49, 7.161, 7.946], [7.501, 8.202, 4.04]], "La": [[10.207, 8.27, 6.232], [5.523, 5.718, 4.326], [9.429, 4.733, 4.463], [4.153, 8.406, 10.439], [9.445, 11.117, 3.887], [5.601, 10.573, 5.047], [1.146, 9.995, 8.769], [9.474, 1.377, 0.247], [0.887, 2.246, 3.062], [3.965, 4.993, 8.623], [1.13, 10.062, 1.223], [1.11, 7.016, 2.957], [10.99, 1.893, 6.595], [6.823, 5.496, 0.138], [6.84, 10.037, 0.869], [10.461, 4.97, 8.203], [1.573, 2.35, 10.159], [3.479, 4.622, 1.403]], "O": [[5.192, 1.811, 3.579], [7.331, 3.135, 0.31], [8.923, 3.501, 6.918], [8.908, 0.873, 7.341], [8.802, 3.903, 2.202], [0.636, 4.703, 3.638], [1.495, 6.938, 5.317], [10.694, 0.452, 2.077], [4.942, 4.021, 10.589], [5.0, 3.531, 6.049], [6.409, 10.811, 7.247], [2.767, 3.11, 4.401], [3.656, 5.858, 6.256], [10.093, 2.323, 4.414], [6.613, 5.806, 6.8], [4.128, 2.092, 8.924], [5.249, 8.031, 1.265], [8.753, 10.065, 10.487], [3.298, 5.788, 3.402], [10.549, 8.325, 0.632], [0.004, 3.033, 0.799], [8.085, 9.374, 5.225], [1.021, 5.705, 0.892], [10.989, 7.239, 9.003], [3.64, 10.405, 8.306], [0.123, 9.104, 3.828], [7.896, 0.957, 2.298], [0.886, 4.056, 6.541], [5.769, 6.431, 9.375], [9.895, 6.155, 6.324], [6.088, 9.8, 9.688], [2.745, 8.714, 2.827], [5.756, 4.549, 2.184], [5.161, 10.341, 2.702], [2.387, 0.276, 3.117], [8.007, 7.625, 0.351], [0.496, 0.343, 10.546], [5.181, 8.255, 7.396], [9.98, 9.625, 8.264], [2.71, 7.282, 8.48], [5.697, 8.18, 4.017], [1.698, 1.142, 8.019], [10.097, 2.677, 9.184], [6.906, 3.211, 8.481], [5.633, 1.155, 0.675], [9.903, 6.408, 2.422], [7.721, 1.144, 9.603], [3.373, 6.216, 10.826], [1.572, 4.7, 9.336], [1.824, 8.588, 10.614], [7.22, 3.65, 4.486], [3.949, 0.995, 6.05], [3.632, 9.355, 5.324], [8.302, 8.979, 2.63], [7.963, 8.031, 8.395], [3.389, 10.568, 0.528], [7.754, 6.508, 4.142], [2.795, 2.362, 1.197], [0.517, 0.335, 5.075], [9.396, 5.514, 10.556], [1.335, 9.186, 6.563]], "Zr": [[6.905, 3.881, 6.556], [1.8, 10.027, 4.58], [3.003, 7.793, 6.565], [5.887, 2.279, 10.153], [7.014, 2.825, 2.466], [3.987, 0.765, 1.847], [10.248, 4.828, 1.064], [1.441, 6.611, 10.244], [9.372, 8.131, 9.965], [8.092, 10.528, 8.497], [2.071, 4.899, 5.173]]}}, "run_times": ["melt and quench on the learned potential PET-MAD-S 1.6 (with VASP's single points, to correct its pressure), 6 runs (98 to 101 atoms): 6,101 to 9,635 s each on 4 vCPUs (AMD EPYC).", "r²SCAN+rVV10 relaxation in VASP, 6 runs (98 to 101 atoms): 407 to 1,795 s each on 16 vCPUs (AMD EPYC, Intel Xeon).", "r²SCAN response to a field in VASP, 4 runs (98 to 101 atoms): 1,779 to 4,041 s each on 16 vCPUs (AMD EPYC, Intel Xeon).", "r²SCAN+rVV10 force constants in VASP, 4 runs (98 to 101 atoms): 794 to 1,598 s each on 16 vCPUs (AMD EPYC, Intel Xeon).", "r²SCAN+rVV10 elastic constants in VASP, 6 runs (98 to 101 atoms): 1,569 to 2,097 s each on 16 vCPUs (AMD EPYC, Intel Xeon).", "HSE06 levels in VASP, 4 runs (98 to 101 atoms): 339 to 646 s each on 16 vCPUs (AMD EPYC, Intel Xeon).", "r²SCAN optical spectrum in VASP, 4 runs (98 to 101 atoms): 1,279 to 1,705 s each on 16 vCPUs (AMD EPYC)."]}